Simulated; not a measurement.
{"formula": "CuInS2", "space_group": "I-42d", "property": "relaxed structure and ground state", "method": {"name": "vdW-DF3-opt2", "program": "VASP 6.6.1", "in_general": "The crystal is relaxed with density functional theory in VASP, a plane-wave PAW code, using vdW-DF3-opt2, a nonlocal van der Waals functional, with spin. DFT starts from a learned potential's guess (PET-MAD or PET-OMat) where that lies near the starting structure, and from the starting structure too where the guess goes far. A few collinear magnetic orders are tried wherever a moment survives, and the relaxation keeps the starting symmetry unless such an order lowers it. All this is at 0 K, for perfectly ordered crystals, without zero-point energy, spin–orbit coupling or a Hubbard U. VASP gives the energies, forces and stresses, and our own optimiser moves the atoms and the cell, with the stress corrected for the finite cutoff."}, "values": {"volume_Å3_per_atom": 21.35, "density_g_per_cm3": 4.71, "formation_energy_eV_per_atom": -0.525, "band_gap_eV": 0.0, "magnetic_order": "none"}, "structure": {"cell": {"a": 5.534, "c": 11.156}, "sites": [["Cu", "4a", 0, 0, 0], ["In", "4b", 0, 0, 0.5], ["S", "8d", 0.2192, 0.25, 0.125]], "relaxed_in": "vdW-DF3-opt2", "starting_structure": "a measured one from the Crystallography Open Database", "before_relaxation": {"space_group": "I-42d", "cell": {"a": 5.523, "c": 11.12}, "sites": [["Cu", "4a", 0, 0, 0], ["In", "4b", 0, 0, 0.5], ["S", "8d", 0.214, 0.25, 0.125]]}}, "measured": ["Measured at an unlisted temperature: a = 5.523 Å and c = 11.120 Å (Brandt et al., Solid State Communications, 1973; COD 9009929). The relaxed volume is 0.7% larger. In the measured cell, the relaxed fractional coordinates put every atom within 0.03 Å of its measured place."], "notes_on_the_results": {"notes": ["Relaxed CuInS₂: space group I-42d, 8 atoms in the primitive cell, 21.35 Å³ per atom, 4.71 g/cm³", "Neighbours: Cu has 4 S at 2.31 Å [CuS₄ tetrahedron]. In has 4 S at 2.50 Å [InS₄ tetrahedron]. S has 2 Cu at 2.31 Å and 2 In at 2.50 Å. The shortest Cu–In distance is 3.91 Å, Cu–Cu 3.93 Å and In–In 3.93 Å.", "Formation energy: −0.525 eV per atom, from fcc Cu (space group Fm-3m), tetragonal In (space group I4/mmm) and orthorhombic S₈ (space group Fddd).", "Magnetism: no moments. No lower state came from starting with parallel spins.", "Band gap (vdW-DF3-opt2): none, or under 0.05 eV, as the valence and conduction bands touch or nearly do. They are at most 0.01 eV apart, and the search goes no further. The density of states at the Fermi level, averaged over about 0.1 eV, is under 0.02 per eV per atom."]}, "run_times": {"this_calculation": ["VASP, vdW-DF3-opt2 single point, 4 runs (8 atoms): from 39 s (147 k-points, light settings) to 62 s (245 k-points) on 16 vCPUs, summing to 3.3 min.", "The learned potential PET-OMat, finite-difference Hessian to precondition DFT's relaxation (8 atoms): 10 s on 4 vCPUs (AMD EPYC).", "VASP, vdW-DF3-opt2 relaxation (8 atoms, 147 k-points, 3 steps): 82 s on 16 vCPUs (AMD EPYC).", "VASP, vdW-DF3-opt2 single point with band energies (8 atoms, 245 k-points, bands at 283 k-points): 3.4 min on 16 vCPUs (Intel Xeon).", "Together these used 2.2 vCPU-hours."]}}